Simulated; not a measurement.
{"property": "core-level binding energies and their shifts (XPS)", "surface": "bare TiN(100)", "species": "SF4 (sulfur tetrafluoride), after a reaction on the surface. It is split into FS (bonded to the surface's Ti) and 3 × F (bonded to the surface's Ti). Within the adsorbate 3 S–F bonds opened.", "structure_from": "r²SCAN+rVV10 in our DFT code relaxed it, after a search with a learned potential. That search was for the whole adsorbate and met this product on the way, so other products may lie lower, and the barrier to it wasn't calculated. In that functional it lies at -8.20 eV from the clean slab and the free adsorbate.", "series": ["Core levels of the products of the adsorption of fluorinating gases on bare TiN(100), changing the gas", "Core levels of the products of the adsorption of compounds of S on bare TiN(100), changing the ligands", "Core levels of the products of the adsorption of the compounds MF4 on bare TiN(100), changing the central atom M", "Core levels of the products of the adsorption of SF4 on the metals, nitrides and oxides that meet in selective deposition, changing the surface"], "slab": "The slab was cut from the bulk crystal, with 4 atomic layers. The lowest 2 are held at the bulk's places. Here its cell has 52 Ti, 52 N, S and 4 F in all, on 1.16 nm², which makes 0.86 of the added species per nm².", "definition": "A binding energy is the energy that takes one electron out of that atom's core shell, with the other electrons relaxed and the nuclei held, as in the main line of an X-ray photoelectron spectrum (XPS). It counts from the Fermi level. For a shift from a gas, the clean face's work function is added. A shift is this line less the other, so that a positive one is a higher binding energy. Its initial-state part is the change in the depth of the shell's Kohn–Sham level without a hole, and its final-state part is the rest, which is negative where the hole is better screened. Satellites, multiplets and vibrations are left out.", "method": "Plane-wave PAW DFT in VASP 6.6.1, in r²SCAN, RPBE and PBEsol, all on that one structure, with a cutoff of 450 eV, real-space projectors, Gaussian smearing of 0.15 eV, a Γ-centred 3×3 mesh, and the Coulomb kernel cut off across the vacuum. The PAW files are Ti_sv, N_GW, S_GW and F. Each energy is the difference of two self-consistent total energies, with and without the hole (ΔSCF). The hole is spherical and has no spin, and the rest of the core is frozen. The runs have no spin. The electron goes to the Fermi level. Our own classical correction, for a charge and its mirror image with the calculated dipole, takes out the repulsion of the hole's periodic images. Charges are Bader's, from critic2, and count the hole's own. They're only a rough guide to a shift, since a hole makes its atom's basin swell, and the border between two atoms of one element moves easily. So a species' gain of Bader electrons overstates what the hole draws from the slab, most of all where its atom is bonded to the surface. A bond here is a distance within about 0.4 Å of the sum of two covalent radii.", "scale": "The calculation gives only differences, so each functional is made to match one measured line of each element, which no shift depends on: S 2p3/2 at 170.2 eV in H2S gas (as given by Jolly, 1980); F 1s at 694.31 eV in HF gas (as given by Beach, 1985); Ti 2p3/2 at 453.8 eV from the Fermi level in titanium (as given by the X-Ray Data Booklet); N 1s at 405.52 eV in NH3 gas (as given by Jana and Herbert, 2023).", "known_errors": "Our lab check was on faces of metals, clean and with atoms or small molecules. r²SCAN missed 19 measured shifts of the substrate's own top atoms by 0.07 eV on average, or 20% of their mean size (RPBE by 0.06 eV and PBEsol by 0.06 eV), and by 0.1 at most, and had the right sign in 15 of the 15 of 0.2 eV or more. It missed 34 binding energies by 0.20 eV on average, or 0.05% (RPBE by 0.26 eV and PBEsol by 0.27 eV), and by 0.7 at most. In a change of those from one species or surface to another it missed by 0.29 eV, or 23% of the changes' mean size. That met our own marks. It had no case like this one, with such a species on this sort of substrate, so these values' errors may be larger. The scale of Ti is set in a metallic crystal, and carries over to other materials less well. On such scales r²SCAN's binding energies of gases were off from measurements by -0.1 to +0.1 eV for Sn, -1.2 to -0.3 eV for Ti, -1.1 to -0.3 eV for Cr, +0.3 to +0.4 eV for Fe and +0.2 to +0.9 eV for Co (at most 0.3%), and no other element was tested. A distance between such a line and another element's has that error too, and shifts between like compounds should be surer. On the molecules by which we chose the PAW files, r²SCAN's shifts differed on average from those of all-electron PySCF, whose whole core relaxes, by 0.29 eV for S (6%; 6 molecules; 0.05 eV in the final-state part alone), 0.03 eV for F (3%; 8 molecules; 0.01 eV in the final-state part alone), 0.09 eV for Ti (3%; 3 molecules; 0.10 eV in the final-state part alone) and 0.04 eV for N (1%; 8 molecules; 0.02 eV in the final-state part alone). In tests on Al, Cu or Ru, a line moved by 0.02 eV on average and 0.07 at most with the holes twice as far apart, at the same coverage (6 holes, in PBEsol); by 0.01 eV on average and 0.02 at most with a finer k-mesh (6 holes, in PBEsol); by 0.04 eV on average and 0.14 at most with a cutoff of 600 eV and exact projectors (6 holes, in r²SCAN). At the top of a tall species the holes' distance moved one by 0.11 eV. No thicker slab of a metal was tested. No shift of a surface species from a free molecule was checked against measurements, and such a one also has the error of the face's vacuum level. The lines are for this coverage, and include the field of the species in the other cells. In three PBEsol tests outside metals, a quarter of the coverage moved a line by 0.14 to 0.37 eV, or 14 to 27% of the species' change to the vacuum level. A line also depends on its structure: bonds 0.02 Å shorter moved one molecule's Hf 4f by 0.22 eV.", "substrate": {"about": "Its own lines are of a hole in a supercell of 128 atoms of the bulk crystal, at the slab's calculated lattice. The scales' crystals have lattices of their own, so even a pure metal's line can differ a little from the one that sets its scale.", "binding_energy_eV": {"Ti 2p3/2": {"r²SCAN": 454.73, "RPBE": 454.75, "PBEsol": 454.76}, "N 1s": {"r²SCAN": 397.22, "RPBE": 397.22, "PBEsol": 397.43}}, "clean_face's_work_function_eV": {"r²SCAN": 2.71, "RPBE": 2.63, "PBEsol": 2.91}, "work_function_with_the_species_in_r²SCAN_eV": 4.85}, "lines": [{"line": "S 2p3/2", "atom": "S1", "which_is": "S in FS, bonded to F, and to 2 Ti of the surface", "atoms_like_it_with_itself": 1, "bond_lengths_ang": {"F": [1.66], "surface Ti": [2.46, 2.57]}, "height_over_the_clean_face's_outermost_heavy_atom_ang": 1.9, "binding_energy_eV": {"r²SCAN": 162.71, "RPBE": 162.66, "PBEsol": 162.73}, "shifts": [{"from": "free SF4's S bonded to 4 F", "eV": {"r²SCAN": -11.99, "RPBE": -11.7, "PBEsol": -11.41}, "initial-state_part_in_r²SCAN_eV": -7.66, "final-state_part_in_r²SCAN_eV": -4.33}], "in_r²SCAN": {"bader_charge_without_and_with_the_hole_e": [0.12, 0.14], "species'_gain_of_bader_electrons_with_the_hole": 0.84, "correction_for_the_hole's_images_already_included_eV": -0.01}}, {"line": "F 1s", "atom": "F2", "which_is": "F, bonded to Ti of the surface", "atoms_like_it_with_itself": 3, "bond_lengths_ang": {"surface Ti": [1.79]}, "height_over_the_clean_face's_outermost_heavy_atom_ang": 1.9, "binding_energy_eV": {"r²SCAN": 683.88, "RPBE": 683.81, "PBEsol": 683.85}, "shifts": [{"from": "free SF4's F bonded to S (the mean of 4 such atoms, at 693.94 eV in r²SCAN, which lie from 692.80 to 695.08)", "eV": {"r²SCAN": -7.35, "RPBE": -7.27, "PBEsol": -7.13}, "initial-state_part_in_r²SCAN_eV": -4.07, "final-state_part_in_r²SCAN_eV": -3.28}], "in_r²SCAN": {"bader_charge_without_and_with_the_hole_e": [-0.66, 0.01], "species'_gain_of_bader_electrons_with_the_hole": 0.45, "correction_for_the_hole's_images_already_included_eV": -0.03}}, {"line": "F 1s", "atom": "F3", "which_is": "F in FS, bonded to S", "atoms_like_it_with_itself": 1, "bond_lengths_ang": {"S": [1.66]}, "height_over_the_clean_face's_outermost_heavy_atom_ang": 3.0, "binding_energy_eV": {"r²SCAN": 684.65, "RPBE": 684.6, "PBEsol": 684.65}, "shifts": [{"from": "free SF4's F bonded to S (the mean of 4 such atoms, at 693.94 eV in r²SCAN, which lie from 692.80 to 695.08)", "eV": {"r²SCAN": -6.58, "RPBE": -6.48, "PBEsol": -6.33}, "initial-state_part_in_r²SCAN_eV": -3.3, "final-state_part_in_r²SCAN_eV": -3.28}], "in_r²SCAN": {"bader_charge_without_and_with_the_hole_e": [-0.66, 0.0], "species'_gain_of_bader_electrons_with_the_hole": 0.75, "correction_for_the_hole's_images_already_included_eV": -0.05}}, {"line": "Ti 2p3/2", "atom": "Ti4", "which_is": "surface Ti bonded to 5 N, and to F of the species", "atoms_like_it_with_itself": 3, "bond_lengths_ang": {"N": [2.1, 2.12, 2.13, 2.14, 2.29], "species F": [1.79]}, "height_over_the_clean_face's_outermost_heavy_atom_ang": 0.2, "binding_energy_eV": {"r²SCAN": 455.73, "RPBE": 455.64, "PBEsol": 455.62}, "shifts": [{"from": "the substrate's own line", "eV": {"r²SCAN": 1.0, "RPBE": 0.89, "PBEsol": 0.87}, "initial-state_part_in_r²SCAN_eV": 0.89, "final-state_part_in_r²SCAN_eV": 0.11}], "in_r²SCAN": {"bader_charge_without_and_with_the_hole_e": [2.06, 1.7], "range_of_the_like_atoms'_initial-state_shifts_from_this_one_eV": [-0.05, 0.02], "correction_for_the_hole's_images_already_included_eV": 0.0}}, {"line": "Ti 2p3/2", "atom": "Ti5", "which_is": "surface Ti bonded to 5 N, and to S of the species", "atoms_like_it_with_itself": 2, "bond_lengths_ang": {"N": [2.08, 2.12, 2.14, 2.15, 2.15], "species S": [2.57]}, "height_over_the_clean_face's_outermost_heavy_atom_ang": 0.0, "binding_energy_eV": {"r²SCAN": 454.99, "RPBE": 454.95, "PBEsol": 454.94}, "shifts": [{"from": "the substrate's own line", "eV": {"r²SCAN": 0.26, "RPBE": 0.2, "PBEsol": 0.18}, "initial-state_part_in_r²SCAN_eV": 0.32, "final-state_part_in_r²SCAN_eV": -0.06}], "in_r²SCAN": {"bader_charge_without_and_with_the_hole_e": [1.86, 1.49], "correction_for_the_hole's_images_already_included_eV": 0.0}}], "agreement_of_the_functionals": {"shifts_whose_sign_they_agree_on": 5, "shifts_whose_sign_they_disagree_on": 0, "their_mean_span": "0.25 eV, or 5% of the shifts' mean size"}, "clean_face's_top_atoms'_binding_energies_in_r²SCAN_eV": ["Ti bonded to 5 N, 0.2 Å deep: 454.80", "Ti bonded to 6 N, 2.2 Å deep: 454.55"], "structure": {"about": "In Å, with z along the outward normal. The atoms with lines are numbered, and the rest of the species and the slab's nearest atoms follow.", "cell_ang": [[10.77, 0.0, 0.0], [0.0, 10.77, 0.0], [0.0, 0.0, 20.0]], "atoms": ["S1 0.00 0.00 0.00", "F2 -1.34 2.88 0.01", "F3 0.97 -0.84 1.05", "Ti4 -1.29 2.82 -1.78", "Ti5 1.20 1.09 -1.99", "F 2.89 3.63 0.02", "F 3.75 -0.55 0.01", "Ti 2.86 3.60 -1.77", "Ti 3.71 -0.54 -1.78", "N 1.21 1.12 -4.06", "N -1.69 4.87 -2.01", "N -0.91 0.76 -2.06", "N 3.28 1.53 -2.00", "N 0.79 3.19 -2.00", "N -3.36 2.37 -2.01", "N 1.70 -0.99 -2.09", "N -1.27 2.79 -4.07", "Ti -0.45 -1.38 -1.99", "N -4.99 -0.12 -2.01", "N 2.46 5.68 -2.00", "N 4.13 -2.62 -2.00", "N -5.82 4.02 -2.00", "Ti -0.85 0.73 -4.11", "Ti 1.65 -0.93 -4.11", "Ti -3.75 4.44 -2.11", "Ti 3.26 1.54 -4.11", "Ti 0.39 5.28 -2.11", "Ti 0.80 3.18 -4.10", "Ti -2.94 0.31 -2.11", "Ti -1.67 4.83 -4.12", "Ti -3.32 2.38 -4.12"]}, "run_times": ["the ground state of a slab in VASP, in PBEsol and then RPBE and then r²SCAN (109 atoms): 3,213 s on 16 vCPUs (AMD EPYC).", "a core hole of a slab in VASP, in PBEsol and then RPBE and then r²SCAN, 5 runs (109 atoms): 2,585 to 4,292 s each on 16 vCPUs (AMD EPYC, Intel Xeon)."]}